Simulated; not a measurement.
{"formula": "(N2H6)2(N2H5)2(P6O18)", "space_group": "P-1", "property": "relaxed structure and formation energy", "method": {"name": "r²SCAN+rVV10", "program": "dft", "known_error": "On molecular and organic crystals with hydrogen in our tests, none with a Hubbard U, it put 14 formation energies 0.1 eV per atom below their measured enthalpies, and made volumes 5% too small, on average. Its competing phases and elements may have used any of our builds. Put on one zero, their energies agreed within 0.13 meV per atom in nine of ten, but about one magnetic run in fifty ended in another state."}, "notes": ["The hull is built from a list of measured and predicted phases of these elements, in the same method. Most of those were relaxed by a learned potential and then loosely by DFT, which in a few left the potential's cell as it was.", "The formation energy leaves out zero-point energy, which matters with so much hydrogen, and in our tests those of compounds rich in N–H bonds lay 0.06 to 0.19 eV per atom below their measured enthalpies.", "The cohesive energy is relative to free atoms, and not to free molecules.", "A label such as P1 counts that element's sites, in the structure's order.", "Our list of phases has no other structure of this formula, so none was compared.", "In a crystal of molecules, the gap in r²SCAN+rVV10 was typically 35 to 45% narrower than by G₀W₀ in our tests."], "structure": {"cell": {"a": 7.857, "b": 8.075, "c": 8.433, "alpha": 78.31, "beta": 74.61, "gamma": 86.36}, "sites": [["P", "2i", 0.0383, 0.1893, 0.1487], ["P", "2i", 0.1616, 0.7109, 0.5385], ["P", "2i", 0.3064, 0.0051, 0.3026], ["O", "2i", 0.0011, 0.2908, 0.2996], ["O", "2i", 0.0911, 0.6661, 0.4054], ["O", "2i", 0.1285, 0.878, 0.8648], ["O", "2i", 0.1476, 0.0253, 0.2129], ["O", "2i", 0.1539, 0.2992, 0.0008], ["O", "2i", 0.2098, 0.9109, 0.4902], ["O", "2i", 0.3135, 0.6127, 0.5854], ["O", "2i", 0.3628, 0.1725, 0.3159], ["O", "2i", 0.4403, 0.8877, 0.2207], ["N", "2i", 0.1818, 0.2135, 0.7093], ["N", "2i", 0.3275, 0.5495, 0.1126], ["N", "2i", 0.3447, 0.2814, 0.5973], ["N", "2i", 0.3921, 0.7005, 0.9915], ["H", "2i", 0.0741, 0.2565, 0.6565], ["H", "2i", 0.1647, 0.2543, 0.825], ["H", "2i", 0.1861, 0.0818, 0.7377], ["H", "2i", 0.2433, 0.5877, 0.2141], ["H", "2i", 0.2555, 0.4856, 0.0602], ["H", "2i", 0.2968, 0.7652, 0.9366], ["H", "2i", 0.3388, 0.4151, 0.5839], ["H", "2i", 0.3618, 0.2445, 0.4808], ["H", "2i", 0.4353, 0.7802, 0.0541], ["H", "2i", 0.4457, 0.2315, 0.6528], ["H", "2i", 0.4963, 0.6669, 0.9002]], "relaxed_in": "r²SCAN+rVV10", "before_relaxation": {"source": "a measured one from the Crystallography Open Database", "space_group": "P-1", "cell": {"a": 7.926, "b": 8.175, "c": 8.457, "alpha": 77.92, "beta": 74.95, "gamma": 86.42}, "sites": [["P", "2i", 0.0397, 0.1883, 0.1522], ["P", "2i", 0.1593, 0.7119, 0.5386], ["P", "2i", 0.3062, 0.0046, 0.3053], ["O", "2i", 0.0003, 0.2874, 0.3018], ["O", "2i", 0.0889, 0.67, 0.4062], ["O", "2i", 0.1234, 0.879, 0.8633], ["O", "2i", 0.1482, 0.0284, 0.217], ["O", "2i", 0.1531, 0.2968, 0.0058], ["O", "2i", 0.2122, 0.9077, 0.4899], ["O", "2i", 0.3065, 0.6112, 0.5866], ["O", "2i", 0.3633, 0.1679, 0.3217], ["O", "2i", 0.4374, 0.8915, 0.2209], ["N", "2i", 0.1828, 0.2148, 0.7122], ["N", "2i", 0.3284, 0.5555, 0.1093], ["N", "2i", 0.3434, 0.2823, 0.6006], ["N", "2i", 0.3889, 0.7058, 0.9894], ["H", "2i", 0.095, 0.251, 0.667], ["H", "2i", 0.168, 0.25, 0.813], ["H", "2i", 0.187, 0.098, 0.735], ["H", "2i", 0.267, 0.584, 0.193], ["H", "2i", 0.27, 0.503, 0.06], ["H", "2i", 0.294, 0.761, 0.94], ["H", "2i", 0.338, 0.392, 0.586], ["H", "2i", 0.352, 0.262, 0.508], ["H", "2i", 0.425, 0.774, 0.049], ["H", "2i", 0.431, 0.248, 0.648], ["H", "2i", 0.466, 0.669, 0.904]]}}, "values": {"formation_energy_eV_per_atom": -1.199, "energy_above_hull_meV_per_atom": 108, "cohesive_energy_eV_per_atom": 4.2, "band_gap_eV": 5.69, "gap_is_direct": true, "least_direct_gap_eV": 5.69, "density_g_per_cm3": 2.0, "volume_Å3_per_atom": 9.35, "magnetic_order": "none", "dimensions_of_bonding": 0, "is_polar": false, "nearest_neighbours_Å": {"N–H": 1.02, "P–O": 1.48}, "neighbours": {"P1, P2 and P3": "4 O at 1.48 to 1.63 Å", "O1, O4 and O6": "2 P at 1.60 to 1.63 Å (123 to 132° apart)", "O2, O3, O5, O7, O8 and O9": "1 P at 1.48 to 1.50 Å", "N1, N3 and N4": "3 H at 1.03 to 1.07 Å and 1 N at 1.44 Å", "N2": "2 H at 1.02 Å (108° apart) and 1 N at 1.44 Å", "H1, H2, H6, H7, H8 and H10": "1 N at 1.04 to 1.07 Å, facing 1 O at 1.57 to 1.73 Å (N–H···O 163 to 174°)", "H3, H4, H5 and H9": "1 N at 1.02 to 1.04 Å, facing 1 O at 1.78 to 1.96 Å (N–H···O 155 to 178°)", "H11": "1 N at 1.03 Å, facing 1 O at 2.09 Å (N–H···O 127°)"}, "lowest_mixture_of_other_formulas": [{"formula": "(NH4)4P4O12", "space_group": "Cmce", "share_of_atoms": 0.889, "formation_energy_eV_per_atom": -1.334, "structure_is_from": "the Materials Project"}, {"formula": "HPO3", "space_group": "Pbcm", "share_of_atoms": 0.062, "formation_energy_eV_per_atom": -1.918, "structure_is_from": "our own calculations"}, {"formula": "N2", "space_group": "P4_2/mnm", "share_of_atoms": 0.049, "formation_energy_eV_per_atom": -0.047, "structure_is_from": "the Materials Project"}], "energy_above_that_mixture_meV_per_atom": 108}, "measured": ["Measured at an unlisted temperature: a = 7.926 Å, b = 8.175 Å, c = 8.457 Å, α = 77.92°, β = 74.95° and γ = 86.42° (Acta Crystallographica C 47, 1579, 1991; COD 1007198). The relaxed volume is 2.4% smaller. In the measured cell, the relaxed fractional coordinates put every atom but H within 0.06 Å of its measured place, and every H within 0.29 Å. A measured place of H is often rough, above all where it was found with X-rays, which hardly see H and put it too near the atom that it is bonded to.", "Measured: volume 9.58 Å³/atom (diffraction)."], "notes_on_the_results": {"notes": ["DFT reaches this structure both by itself and after a learned potential has taken the relaxation's first steps. No distortion of lower symmetry was looked for, except any that an order of spins or orbitals brings, so the crystal may be unstable against one.", "Through its 4 O, each P shares corners with 2 P (P–O–P 123 to 132°). That count leaves out N.", "The strongest bonds, judged by their lengths, form separate P₆O₁₈, N₂H₆ and N₂H₅ groups, and the shortest contact between those is O–H at 1.57 Å. Between atoms other than H it is O–N at 2.63 Å.", "The formation energy is relative to black P (measured enthalpies usually start from red P or else from white P, which lies higher), O₂ molecules, N₂ molecules and H₂ molecules.", "The relaxed crystal is itself among the listed phases, one from the Materials Project, and the Materials Project or the COD lists a sample in its space group.", "No moments survive from a start with parallel spins.", "The band gap is direct, at Γ. The valence bands are as high at the zone-boundary point k = (0, 0.5, 0), to within 0.01 eV. Here k is in the reciprocal axes of the conventional cell."]}, "run_times": {"relaxation_and_ground_state": ["The learned potential PET-MAD, first guess at the structure, which DFT may not use (54 atoms): 39 s on 4 vCPUs (AMD EPYC).", "r²SCAN+rVV10 single point, 2 runs (54 atoms, 18 k-points, spin-polarised): 12 to 15 s each on 16 vCPUs (AMD EPYC).", "r²SCAN+rVV10 relaxation, 4 runs (54 atoms): from 19 s (18 k-points, 9 steps) to 36 s (96 k-points, 2 steps) on 16 vCPUs (AMD EPYC), summing to 1.7 min.", "r²SCAN+rVV10 single point with band energies, 2 runs (54 atoms, 18 k-points): 11 s (bands at 29 k-points) and 40 s (bands at 107 k-points) on 16 vCPUs (AMD EPYC).", "Together these used 51 vCPU-minutes."]}}